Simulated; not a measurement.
{"formula": "AgBSe2", "space_group": "I-42d", "property": "spin–orbit splittings at the band edges", "method": {"name": "r²SCAN with spin–orbit coupling", "program": "dft", "known_error": "In our tests on 11 semiconductors with no atom heavier than tellurium, r²SCAN's split-off energies were typically 5% under the measured ones (in Carrier and Wei, arXiv:cond-mat/0403409), while its gaps are usually too narrow, and its spin splittings have had only one test against measurement (Sakano et al., arXiv:1205.3005)."}, "notes": ["The bands, and so the gap, were made self-consistent with spin–orbit coupling, with no atom moved.", "Coordinates of k are in the reciprocal axes of the conventional cell.", "The remaining notes are on the crystal's structure and ground state.", "r²SCAN puts Cu's and Ag's filled d levels too high, so such a compound's gap is typically 0.6 to 1.1 eV too narrow, and can close."], "structure": {"cell": {"a": 5.79, "c": 9.119}, "sites": [["Ag", "4a", 0, 0, 0], ["B", "4b", 0, 0, 0.5], ["Se", "8d", 0.3302, 0.25, 0.125]], "relaxed_in": "r²SCAN", "starting_structure": "a calculated one from the Alexandria database"}, "values": {"r²SCAN_gap_without_the_coupling_eV": 2.14, "r²SCAN_gap_with_the_coupling_eV": 2.1, "valence_top_at": "near k = (0.04, 0.01, 0)", "conduction_bottom_at": "Γ", "valence_spin_splitting_meV": 55, "valence_spin_splitting_coefficient_α_eV_Å": 0.61, "conduction_spin_splitting_meV": 0, "conduction_spin_splitting_coefficient_α_eV_Å": "under 0.05"}, "ground_state": {"method": "r²SCAN", "program": "dft", "energy_above_hull_meV_per_atom": 54, "magnetic_order": "none"}, "notes_on_the_results": {"notes": ["Without the coupling, neither edge is a threefold level that lies clear of the other bands, so no split-off energy is given.", "Spins at the valence edge: the band's two branches lie 55 meV apart. The edge lies 0.046 Å⁻¹ from Γ, where time reversal makes them meet, and 15 meV higher than the band there. Near Γ they part by 2αk, with a linear coefficient α of 0.61 eV Å across [0 0 1] and next to nothing along it. The spins turn the opposite way to k as k goes round the point, in Dresselhaus's pattern. Their component along any one axis makes up at most 50% of their squared length, with each direction of k weighted by its splitting squared. By the same measure, Rashba's pattern makes up 0%.", "Spins at the conduction edge: the band's two branches lie within 1 meV of each other. Near Γ they have no splitting that is linear in k, or one with a coefficient under 0.05 eV Å."]}, "run_times": {"this_property": ["r²SCAN+SOC single point with band energies (8 atoms, 75 k-points, with a search for the band edges over many further k-points): 25 s on 16 vCPUs (AMD EPYC)."]}}